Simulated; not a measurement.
{"formula": "La2PtGa3", "space_group": "Fmmm", "property": "optical response and colour of a metal", "method": {"name": "r²SCAN", "program": "dft", "known_error": "In our tests on 21 metals, its reflectance near 633 nm missed the measured one by 4 percentage points in the median, but by 19 to 28 in copper, TiN and AuAl₂, and in an earlier test by 38 in VN."}, "notes": ["The spectrum is that of independent particles, without local fields or spin–orbit coupling. The free electrons' damping isn't calculated, but taken as 0.1 eV. The transitions between bands are smeared by 0.1 eV, and their lifetimes, which would smooth peaks and dips, are left out.", "A reflectance is a flat surface's at normal incidence, and the colour is that of its mirror reflection in daylight. They and ε are means over polarisations. The film is free-standing and has that mean ε, and the sunlight is AM1.5G. The sphere is far smaller than the wavelength, and a value for a range is a mean over photon energy.", "r²SCAN misplaces the f levels of La, so the transitions from or to them are unreliable.", "The lowest plasmon is taken as the first energy at which ε₁ rises through zero with an ε₂ under 2, or under 5 if that zero is sharp. The strongest peak of energy loss can lie far higher. Over 8 eV ε₁ often grazes zero, so the plasmon can be many eV wide, and another zero could have counted. Its energy hasn't been tested against measurement."], "structure": {"cell": {"a": 8.447, "b": 8.788, "c": 15.185}, "sites": [["La", "8f", 0.25, 0.25, 0.25], ["La", "8g", 0.2322, 0, 0], ["Pt", "8i", 0, 0, 0.1665], ["Ga", "8i", 0, 0, 0.3346], ["Ga", "16m", 0, 0.2446, 0.417]], "relaxed_in": "r²SCAN", "starting_structure": "a calculated one from the Alexandria database"}, "values": {"unscreened_plasma_energy_of_free_electrons_eV": 3.09, "least_unscreened_plasma_energy_over_polarisations_eV": 2.98, "polarisation_of_plasmon_and_onset": "none, as they are those of the mean ε", "lowest_plasmon_eV": 12.88, "interband_onset_eV": null, "reflectance_percent": {"450 nm": 40, "550 nm": 41, "633 nm": 46, "650 nm": 47}, "permittivity_at_633_nm": {"ε1": -0.68, "ε2": 11}, "interband_ε2": {"0.5 eV": 62, "0.75 eV": 47, "1 eV": 32, "1.25 eV": 24, "1.5 eV": 18, "2 eV": 11, "3 eV": 8.2, "5 eV": 8.9}, "plasmonic_quality_−ε1/ε2_at_633_nm": 0.06, "colour_CIELAB": {"L*": 71, "a*": 1, "b*": 2, "C*": 3}, "sunlight_absorbed_by_an_opaque_piece_percent": 46, "daylight_through_a_10_nm_film_percent": 38, "width_of_hyperbolic_range_eV": 0.0, "absorption_of_a_small_sphere_in_water_um2_per_um3": {"400 to 700 nm": 21, "700 to 1350 nm": 7.3}, "mean_interband_ε2_from_800_to_2500_nm": 36}, "ground_state": {"method": "r²SCAN", "program": "dft", "energy_above_hull_meV_per_atom": 44, "magnetic_order": "none"}, "notes_on_the_results": {"notes": ["The free electrons' plasma energy is 3.09 eV (3.0 along a, 3.2 along b and 3.1 along c). The mean ε₁ first rises through zero at 2.06 eV, but with an ε₂ of 11 that is too damped to count as a plasmon. The lowest zero that is sharp, or has little loss, is the plasmon at 12.88 eV.", "Up to 8 eV, the mean ε₂ of the transitions between bands has a local peak of 12 at 3.9 eV. It is already over 1 at 0.3 eV, the lowest energy that is looked at, so no onset is given. A clear window, in which it stays under 1 just above the plasmon, is looked for only where the plasmon lies under 5 eV.", "At 633 nm, by axis, ε is 1.1 + 12i along a, −1.6 + 10i along b and −1.6 + 11i along c. Depending on the polarisation, it reflects 44% along a, 46% along b and 47% along c, a contrast of 3 points.", "The absorption of a small sphere of it in water has no strong, clear peak between 0.5 and 5 eV, but rises to 51 μm² per μm³ by 5 eV. The sphere's plasmon needs ε₁ near −3.5 and a small ε₂.", "From 4.03 eV to 5.93 eV, ε₁ is negative for one polarisation and positive for another, and that is the widest of several such stretches. But to count as hyperbolic it has to be larger in size than ε₂ in both, and no such range is 0.05 eV wide. Within that stretch it comes nearest at 5.16 eV, where ε is 1.4 + 7.2i along a, −2.3 + 9.8i along b and −0.97 + 10i along c."]}, "run_times": {"this_property": ["r²SCAN single point with independent-particle optics (12 atoms, 200 k-points, 100-point k-mesh for the optics, 218 bands, k·p interpolation between the k-points): 2.4 min on 4 vCPUs (AMD EPYC)."]}}